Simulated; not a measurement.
{"formula": "Zn4MnOS4", "space_group": "Cm", "property": "phonon spectrum", "method": {"name": "harmonic phonons by finite displacements in r²SCAN", "program": "The DFT code for the forces and phonopy 4.13 for the interpolation, with our own scripts for the force constants and sums", "known_error": "In our tests of r²SCAN on magnetic insulators, mostly with a U, the highest optical frequency at Γ, without any longitudinal shift, was typically 1% from the measured one and at worst 35% (17 crystals), and the entropy, which lacks the spins' part, up to 22% too low (4)."}, "notes": ["The force constants are from frozen waves at 8 distinct wavevectors, on a superlattice that is at least 7 Å across.", "Its magnetic state has less symmetry than its space group, as has any distortion that comes with it, which can split modes, and where it makes two kinds of one named point, the softer is listed.", "The LO–TO splitting is from Born charges and ε∞ found by perturbation theory with PBEsol+U, on the crystal as relaxed in PBEsol+U, with a U of 3.9 eV on Mn, so the longitudinal modes and the highest frequency are less sure than the rest.", "The optical frequencies at Γ are without the shift of the longitudinal modes.", "The sums over the modes are given whether or not the crystal survives to each temperature, and leave out anharmonicity, thermal expansion and the spins' part.", "An instability between the calculated wavevectors could be missed, as could a weak one to a uniform strain.", "The Debye temperature is that of a Debye spectrum with the same mean frequency, and can lie far from the usual one, which rests on the sound waves.", "Wavevectors q are in the reciprocal axes of the conventional cell.", "The remaining notes are on the crystal's structure and ground state.", "r²SCAN can choose the wrong magnetic order, or give one to a crystal that really has none."], "caution": "Some of these results are doubtful; see the notes after them.", "values": {"has_imaginary_modes": false, "highest_frequency_cm-1": 489, "optical_frequencies_at_gamma_cm-1": [75, 76, 88, 92, 96, 100, 110, 120, 168, 183, 189, 207, 272, 275, 276, 295, 297, 297, 307, 307, 317, 319, 329, 336, 345, 428, 463], "highest_longitudinal_frequency_at_gamma_cm-1": 488, "frequencies_at_zone_boundary_cm-1": {"q = (0, 0, 1/2)": [49, 51, 55, 62, 70, 74, 91, 96, 104, 110, 121, 133, 187, 201, 216, 273, 282, 285, 286, 296, 303, 310, 310, 319, 328, 331, 342, 359, 443, 468], "q = (1, 0, 1/2)": [51, 58, 67, 72, 73, 78, 82, 92, 100, 108, 135, 148, 182, 191, 211, 278, 278, 288, 294, 301, 301, 303, 312, 319, 322, 332, 341, 345, 423, 489], "q = (1, 0, 0)": [62, 65, 65, 70, 71, 75, 80, 84, 100, 102, 149, 159, 179, 181, 212, 277, 283, 287, 294, 296, 301, 304, 305, 322, 324, 328, 340, 350, 427, 482], "q = (1/2, 1/2, 1/2)": [69, 72, 86, 92, 97, 102, 107, 113, 120, 122, 180, 184, 198, 198, 208, 284, 286, 288, 307, 309, 311, 316, 320, 333, 336, 345, 346, 388, 409, 459], "q = (1/2, 1/2, 0)": [77, 83, 85, 94, 97, 98, 103, 109, 122, 124, 179, 183, 183, 199, 217, 285, 286, 296, 301, 305, 314, 317, 320, 334, 338, 340, 346, 388, 408, 459]}, "dispersion_cm-1": {"(ζ, 0, 0)": {"ζ = 0": [0, 0, 0, 75, 76, 88, 92, 96, 100, 110, 120, 168, 183, 189, 208, 275, 275, 288, 295, 297, 306, 307, 315, 319, 326, 333, 340, 347, 436, 477], "ζ = 1/2*": [39, 44, 63, 65, 74, 84, 85, 93, 99, 100, 118, 175, 183, 195, 202, 276, 279, 289, 291, 298, 304, 305, 310, 322, 325, 330, 342, 348, 432, 479], "ζ = 1": [62, 65, 65, 70, 71, 75, 80, 84, 100, 102, 149, 159, 179, 181, 212, 277, 283, 287, 294, 296, 301, 304, 305, 322, 324, 328, 340, 350, 427, 482]}, "(0, ζ, 0)": {"ζ = 0": [0, 0, 0, 75, 77, 88, 92, 98, 99, 110, 120, 168, 183, 189, 207, 272, 276, 295, 296, 297, 304, 307, 317, 319, 329, 336, 345, 360, 428, 463], "ζ = 1/2*": [77, 81, 87, 89, 98, 103, 106, 112, 114, 120, 172, 186, 190, 207, 209, 283, 287, 294, 304, 307, 311, 317, 324, 333, 336, 340, 347, 389, 409, 459], "ζ = 1": [62, 65, 65, 70, 71, 75, 80, 84, 100, 102, 149, 159, 179, 181, 212, 277, 283, 287, 294, 296, 301, 304, 305, 322, 324, 328, 340, 350, 427, 482]}, "(0, 0, ζ)": {"ζ = 0": [0, 0, 0, 75, 76, 88, 92, 96, 99, 110, 120, 169, 183, 189, 208, 273, 275, 283, 295, 297, 307, 307, 316, 319, 325, 332, 344, 354, 441, 467], "ζ = 1/4*": [28, 30, 56, 71, 73, 76, 89, 90, 96, 114, 127, 152, 183, 197, 212, 273, 277, 284, 291, 297, 305, 309, 313, 319, 327, 332, 343, 357, 442, 468], "ζ = 1/2": [49, 51, 55, 62, 70, 74, 91, 96, 104, 110, 121, 133, 187, 201, 216, 273, 282, 285, 286, 296, 303, 310, 310, 319, 328, 331, 342, 359, 443, 468]}}, "density_of_states": {"bin_width_cm-1": 25, "percent_of_modes": [0, 2, 7, 14, 10, 3, 3, 8, 3, 0, 0, 13, 16, 11, 2, 2, 2, 1, 3, 1]}, "mean_frequency_cm-1": 226, "mean_frequency_by_element_cm-1": {"Zn": 152, "Mn": 172, "O": 387, "S": 273}, "debye_temperature_of_the_mean_frequency_K": 434, "widest_gap_cm-1": 55, "branch_groups": [{"branches": 15, "range_cm-1": [0, 217], "kinetic_energy_percent": {"Zn": 69, "S": 15, "Mn": 15}}, {"branches": 13, "range_cm-1": [272, 389], "kinetic_energy_percent": {"S": 74, "Zn": 12}}, {"branches": 1, "range_cm-1": [408, 445], "kinetic_energy_percent": {"O": 86}}, {"branches": 1, "range_cm-1": [458, 489], "kinetic_energy_percent": {"O": 91}}], "zero_point_energy_meV_per_atom": 42.1, "vibrational_free_energy_meV_per_atom": {"50 K": 42, "100 K": 38, "200 K": 23, "298 K": -2, "600 K": -120, "1000 K": -334}, "vibrational_entropy_J_per_K_mol_atoms": {"50 K": 3.0, "100 K": 9.1, "200 K": 20.2, "298 K": 28.6, "600 K": 44.9, "1000 K": 57.4}, "isochoric_heat_capacity_J_per_K_mol_atoms": {"50 K": 5.7, "100 K": 12.2, "200 K": 19.5, "298 K": 22.2, "600 K": 24.2, "1000 K": 24.7}, "isochoric_specific_heat_at_298_K_J_per_g_K": 0.481, "mean_on_site_force_constant_N_per_m": {"Zn": 116, "Mn": 128, "O": 149, "S": 156}, "rms_displacement_along_one_axis_at_298_K_Å": null, "rms_displacement_along_one_axis_at_0_K_Å": null, "rms_displacement_by_axis_at_298_K_Å": null}, "structure": {"cell": {"a": 12.325, "b": 3.707, "c": 9.156, "beta": 120.44}, "sites": [["Zn", "2a", 0, 0, 0], ["Zn", "2a", 0.1848, 0, 0.752], ["Zn", "2a", 0.372, 0, 0.5915], ["Zn", "2a", 0.6198, 0, 0.4305], ["Mn", "2a", 0.805, 0, 0.1882], ["O", "2a", 0.1954, 0, 0.5416], ["S", "2a", 0.4103, 0, 0.3638], ["S", "2a", 0.6026, 0, 0.1642], ["S", "2a", 0.7879, 0, 0.9163], ["S", "2a", 0.989, 0, 0.7397]], "relaxed_in": "r²SCAN", "starting_structure": "a calculated one, made by putting other elements into a structure from the Materials Project or the Crystallography Open Database and relaxing it with the learned potential PET-OMat"}, "ground_state": {"method": "r²SCAN", "program": "dft", "energy_above_hull_meV_per_atom": 91, "magnetic_order": "antiferromagnetic"}, "notes_on_the_results": {"notes": ["No mode is imaginary at the wavevectors that were calculated. Between them the interpolation dips to 10i cm⁻¹ in a few modes, which is probably its own error. Calculated directly at q = (1/8, 1/8, 1/8), where it gave 4i, the lowest mode is 32 cm⁻¹.", "The zone's boundary is listed only where a wave doubles the cell. The softest mode there has 69% of its kinetic energy on Zn and 21% on S, and moves the atoms mostly along b. Zn moves furthest.", "The displacements are unsettled and may be far off, and the sums at 50 to 200 K are less sure than the rest, since they rest on the longest waves, which the interpolation makes too soft.", "The forces are those of its calculated antiferromagnetic order at 0 K.", "The dispersion's lines are in the reciprocal axes of the conventional cell, and run from Γ up to the wave that doubles the primitive cell. A point with * is interpolated, which is least sure for the lowest branches, and can make a real mode imaginary. At ζ = 0 the longitudinal modes have their shift for that direction. On a superlattice under 10 Å across, a low mode with * can be off by half or more, as one was in our test of HfVGe. The moments make some equivalent directions unlike. Each line is only one of those, and its indices don't say which. Here the interpolation may well make the lowest modes too soft.", "The remaining notes are on the crystal's structure and ground state.", "Without a U, the gap in r²SCAN of a compound with moments on an open d shell can be several times too narrow."]}, "run_times": {"this_property": ["r²SCAN single point, 311 runs (spin-polarised): from 19 s (20 atoms, 80 k-points) to 4.7 min (80 atoms, 20 k-points) on 16 vCPUs, summing to 4.8 h.", "PBEsol+U single point, 2 runs (20 atoms, spin-polarised): 13 s (36 k-points) and 23 s (120 k-points) on 16 vCPUs (AMD EPYC).", "PBEsol+U relaxation (20 atoms, 36 k-points, spin-polarised, 5 steps): 21 s on 16 vCPUs (AMD EPYC).", "PBEsol+U single point with band energies, 2 runs (20 atoms, 120 k-points, spin-polarised): 26 s (bands at 7 k-points) and 63 s (bands at 144 k-points) on 16 vCPUs.", "PBEsol+U DFPT permittivity and Born charges with their ground state (20 atoms, 80 k-points, further k-points of its own for the field's response, spin-polarised): 4.2 min on 16 vCPUs (AMD EPYC).", "phonopy, phonon spectrum and thermal properties from given force constants (10 atoms): 5 s on 4 vCPUs (AMD EPYC).", "phonopy, phonon density of states from given force constants (10 atoms): 3 s on 4 vCPUs (AMD EPYC).", "phonopy, phonon dispersion from given force constants (10 atoms): 2 s on 4 vCPUs (AMD EPYC).", "Together these used 78 vCPU-hours."]}}